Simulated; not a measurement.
{"formula": "LaRhPdGe2", "space_group": "P4/nmm", "property": "relaxed structure and formation energy", "method": {"name": "r²SCAN", "program": "dft", "known_error": "On alloys and other crystals with few anions or none in our tests, it missed measured formation enthalpies by 0.05 eV per atom and volumes by 1.5% on average. Its competing phases and elements may have used one too. Put on one zero, their energies agreed within 0.13 meV per atom in nine of ten, but about one magnetic run in fifty ended in another state."}, "notes": ["A learned potential took the relaxation's first steps, and DFT finished it. No distortion of lower symmetry was looked for, except any that an order of spins or orbitals brings, so the crystal may be unstable against one.", "The hull is built from a list of measured and predicted phases of these elements, in the same method. Most of those were relaxed by a learned potential and then loosely by DFT, which in a few left the potential's cell as it was.", "In our tests the cohesive energies of 22 transition metals missed by 0.4 eV per atom on average, and a compound carries its elements' errors in proportion.", "The states at the Fermi level are averaged over about 0.1 eV.", "A label such as Ge1 counts that element's sites, in the structure's order.", "The formation energy is relative to double hcp La, fcc Rh, fcc Pd (ferromagnetic in r²SCAN, unlike the real metal; the moments lower that metal by about 10 meV per Pd atom) and diamond Ge.", "The relaxed crystal is itself among the listed phases, one from the Materials Project."], "caution": "Some of these results are doubtful; see the notes after them.", "structure": {"origin_choice": 2, "cell": {"a": 4.28, "c": 10.367}, "sites": [["La", "2c", 0.25, 0.25, 0.2533], ["Rh", "2a", 0.75, 0.25, 0], ["Pd", "2c", 0.25, 0.25, 0.6324], ["Ge", "2b", 0.75, 0.25, 0.5], ["Ge", "2c", 0.25, 0.25, 0.8768]], "relaxed_in": "r²SCAN", "before_relaxation": {"source": "a calculated one from the Materials Project", "space_group": "P4/nmm", "origin_choice": 2, "cell": {"a": 4.325, "c": 10.364}, "sites": [["La", "2c", 0.25, 0.25, 0.2534], ["Rh", "2a", 0.75, 0.25, 0], ["Pd", "2c", 0.25, 0.25, 0.6328], ["Ge", "2b", 0.75, 0.25, 0.5], ["Ge", "2c", 0.25, 0.25, 0.8761]]}}, "values": {"formation_energy_eV_per_atom": -0.925, "energy_above_hull_meV_per_atom": 2, "cohesive_energy_eV_per_atom": 5.17, "band_gap_eV": 0.0, "states_at_fermi_level_per_eV_per_atom": 0.4, "unenhanced_sommerfeld_coefficient_mJ_per_K2_per_mol_of_atoms": 0.95, "density_g_per_cm3": 8.63, "volume_Å3_per_atom": 18.99, "magnetic_order": "none", "dimensions_of_bonding": 3, "is_polar": false, "nearest_neighbours_Å": {"Rh–Ge": 2.49, "Pd–Ge": 2.53, "La–Pd": 3.25}, "neighbours": {"La": "4 Pd at 3.25 Å, 8 Ge (4 at 3.31 and 4 at 3.34 Å) and 4 Rh at 3.39 Å [1 more Ge at 3.90 Å]", "Rh": "4 Ge at 2.49 Å, 4 Rh at 3.03 Å and 4 La at 3.39 Å", "Pd": "5 Ge (1 at 2.53 and 4 at 2.54 Å) and 4 La at 3.25 Å", "Ge1": "4 Pd at 2.54 Å, 4 Ge at 3.03 Å and 4 La at 3.34 Å [distorted cuboctahedron]", "Ge2": "4 Rh at 2.49 Å, 1 Pd at 2.53 Å and 4 La at 3.31 Å [1 more La at 3.90 Å]"}, "lowest_mixture_of_other_formulas": [{"formula": "LaPd2Ge2", "space_group": "I4/mmm", "share_of_atoms": 0.5, "formation_energy_eV_per_atom": -0.886, "structure_is_from": "the Materials Project"}, {"formula": "LaRh2Ge2", "space_group": "I4/mmm", "share_of_atoms": 0.5, "formation_energy_eV_per_atom": -0.967, "structure_is_from": "the Materials Project"}], "energy_above_that_mixture_meV_per_atom": 2}, "notes_on_the_results": {"notes": ["Learned potentials relaxed some other structures of this formula and put them higher, and DFT didn't calculate them, so one may still be lower.", "No lower state came from starting with parallel or opposed spins."]}, "run_times": {"relaxation_and_ground_state": ["The learned potential PET-MAD, first guess at the structure, which DFT may not use (10 atoms): 11 s on 4 vCPUs (AMD EPYC).", "r²SCAN single point, 9 runs (10 atoms): from 11 s (200 k-points, light settings) to 28 s (192 k-points, spin-polarised, light settings) on 4 vCPUs (AMD EPYC), summing to 2.6 min.", "r²SCAN single point, 3 runs (20 atoms, spin-polarised, light settings): from 15 s (98 k-points) to 22 s (96 k-points) on 16 vCPUs (AMD EPYC), summing to 53 s.", "r²SCAN relaxation (10 atoms, 196 k-points, 5 steps): 27 s on 4 vCPUs (AMD EPYC).", "r²SCAN relaxation (10 atoms, 486 k-points, 5 steps): 14 s on 16 vCPUs (AMD EPYC).", "r²SCAN single point with band energies (10 atoms, 256 k-points, bands at 126 k-points): 13 s on 16 vCPUs (AMD EPYC).", "Together these used 34 vCPU-minutes."]}}